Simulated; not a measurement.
{"formula": "Cu2CdGeSe3S", "space_group": "Cm", "property": "dielectric response", "method": {"name": "r²SCAN perturbation theory, at 0 K", "program": "dft"}, "notes": ["In our tests on crystals that have gaps under 1.5 eV and no Pb or Bi, the electronic permittivity was up to 40% off.", "Our six compounds of Cu had electronic permittivities 15 to 38% too high.", "The indices and the reflectance, at normal incidence, hold well below the gap and above the vibrations, and the polarisability is by Clausius and Mossotti's relation. A single permittivity is a mean over directions, and the single index and the reflectance follow from the mean electronic permittivity. The principal indices are listed lowest first, and the birefringence is their spread.", "Tensors have x along a and y in the plane of a and b, and a Born tensor is that of the atom at its site's listed position, with a row for each direction of the field. An element's sites are numbered in the structure's order.", "The listed frequencies are harmonic, at Γ and transverse, with each degenerate set given once. Stability away from Γ wasn't calculated.", "The static permittivity is for a cell that keeps its shape, so it leaves out any part from a piezoelectric strain.", "The remaining notes are on the crystal's structure and ground state.", "r²SCAN puts Cu's and Ag's filled d levels too high, so such a compound's gap is typically 0.6 to 1.1 eV too narrow, and can close."], "caution": "Some of these results are doubtful; see the notes after them.", "values": {"static_permittivity": 13.6, "electronic_permittivity": 10.8, "ionic_permittivity": 2.81, "refractive_index": 3.29, "principal_refractive_indices": [3.206, 3.251, 3.412], "birefringence": 0.207, "reflectance_below_the_gap": 0.285, "electronic_polarisability_Å3_per_formula_unit": 32.5, "static_permittivity_tensor": [[13.6, 0, 0.2], [0, 13.7, 0], [0.2, 0, 13.7]], "electronic_permittivity_tensor": [[10.3, 0, 0.2], [0, 10.6, 0], [0.2, 0, 11.6]], "born_charges_e": [{"site": "Cu", "mean": 0.95, "tensor": [[1.07, -0.42, 0.05], [0.34, 0.95, 0.13], [0.04, 0.17, 0.83]]}, {"site": "Cd", "mean": 2.42, "tensor": [[2.66, 0, -0.04], [0, 2.65, 0], [-0.01, 0, 1.94]]}, {"site": "Ge", "mean": 2.7, "tensor": [[2.58, 0, 0.01], [0, 2.55, 0], [0.03, 0, 2.99]]}, {"site": "Se1", "mean": -1.72, "tensor": [[-2.45, 0, 0.04], [0, -1.13, 0], [-0.23, 0, -1.58]]}, {"site": "Se2", "mean": -1.67, "tensor": [[-1.02, -0.02, -0.06], [-0.04, -2.4, 0.1], [-0.08, -0.19, -1.59]]}, {"site": "S", "mean": -1.96, "tensor": [[-2.89, 0, 0.01], [0, -1.18, 0], [0.29, 0, -1.82]]}], "infrared_active_frequencies_cm-1": [50, 50, 68, 73, 94, 96, 134, 143, 154, 176, 176, 181, 183, 187, 191, 212, 254, 262, 269, 283, 337], "permittivity_that_each_adds": [0.11, 0.05, 0.07, 0.04, 0.01, 0.1, 0.18, 0.17, 0.23, 0.08, 0.22, 0.31, 0.04, 0.0, 0.15, 0.06, 0.25, 0.16, 0.31, 0.04, 0.24], "other_optical_frequencies_cm-1": [], "highest_polar_longitudinal_frequency_cm-1": 349}, "structure": {"cell": {"a": 8.054, "b": 8.074, "c": 6.76, "beta": 126.05}, "sites": [["Cu", "4b", 0, 0.2356, 0], ["Cd", "2a", 0.4869, 0, 0.4781], ["Ge", "2a", 0.9993, 0, 0.4831], ["Se", "2a", 0.6307, 0, 0.2102], ["Se", "4b", 0.1311, 0.2315, 0.757], ["S", "2a", 0.0929, 0, 0.2239]], "relaxed_in": "r²SCAN", "starting_structure": "a calculated one from the Open Quantum Materials Database"}, "ground_state": {"method": "r²SCAN", "program": "dft", "energy_above_hull_meV_per_atom": 9, "magnetic_order": "none"}, "notes_on_the_results": {"notes": ["The k-mesh may be coarse for the vibrations. It wasn't refined further, since a small error in their forces would change the static permittivity by under 4%.", "The least direct gap is only 0.30 eV in r²SCAN, whose gaps are usually too narrow, so the electronic permittivity and the figures that follow from it may be too large. In our tests r²SCAN's ε∞ was 7% above measurement in GaAs, but 29% in Cu₂O, whose band edge has d states.", "Of the 2.81 that the ions add to the mean permittivity, 0.31 comes from the vibration at 269 cm⁻¹ (kinetic energy 84% S), 0.31 from that at 181 cm⁻¹ (69% Se, 15% Cu and 14% Cd) and 0.25 from that at 254 cm⁻¹ (58% Ge and 42% Se). The lowest vibration that adds 0.1 or more is at 50 cm⁻¹ (35% Cu, 34% Cd and 27% Se), and adds 0.11. The polar vibrations' mean frequency, weighted by what each adds and taken over inverse squares, is 131 cm⁻¹.", "The lowest optical vibration's kinetic energy is 35% Cu, 34% Cd and 27% Se, and the highest one's 74% S and 25% Ge."], "on_the_method": {"known_error": "In our tests against measurements, in r²SCAN, electronic permittivities over 5, in transition metals' compounds, were typically 16% too high (12 crystals), and static ones under 20 in those compounds were 13% off (10, mostly measured at room temperature)."}}, "run_times": {"this_property": ["r²SCAN DFPT Γ-point phonons, permittivity and Born charges with their ground state (8 atoms, 245 k-points, 1,215-point k-mesh for the density and further k-points of its own for the field's response): 3.2 min on 16 vCPUs (AMD EPYC)."]}}